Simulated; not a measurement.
{"formula": "La4Sb2AsS", "space_group": "P2/m", "property": "electric field gradients and quadrupole couplings", "method": {"name": "r²SCAN+rVV10", "program": "dft", "known_error": "In our tests on 74 crystals, 83 quadrupole couplings of various elements lay typically 10% from the measured ones, and within 25% four times in five, though small ones can be far off."}, "notes": ["The gradients are for atoms at rest. Vzz is the tensor's principal value of largest size. A coupling is the size of eQVzz/h, for the isotope's tabulated quadrupole moment Q (Stone, IAEA, INDC(NDS)-0833, 2021). A site's number counts its element's sites in the structure's order.", "Spin–orbit coupling is left out, which can move the gradients at and beside Sb. In our tests it moved some heavy elements' by next to nothing, and Bi's in Bi₂Se₃ by over half."], "caution": "Some of these results are doubtful; see the notes after them.", "structure": {"cell": {"a": 7.677, "b": 4.444, "c": 7.7, "beta": 109.4}, "sites": [["La", "2m", 0.245, 0, 0.7344], ["La", "2n", 0.2548, 0.5, 0.2654], ["Sb", "1a", 0, 0, 0], ["Sb", "1e", 0.5, 0.5, 0], ["As", "1f", 0, 0.5, 0.5], ["S", "1g", 0.5, 0, 0.5]], "relaxed_in": "r²SCAN+rVV10", "starting_structure": "a calculated one from the Alexandria database"}, "values": {"sites": {"La1": {"Vzz_1e21_V_per_m2": 4.43, "asymmetry": 0.14, "isotope": "139La", "quadrupole_coupling_size_MHz": 22.1, "highest_NQR_line_MHz": 4.72}, "La2": {"Vzz_1e21_V_per_m2": -4.87, "asymmetry": 0.31, "isotope": "139La", "quadrupole_coupling_size_MHz": 24.3, "highest_NQR_line_MHz": 5.15}, "Sb1": {"Vzz_1e21_V_per_m2": 1.32, "asymmetry": 0.36, "isotope": "121Sb", "quadrupole_coupling_size_MHz": 17.3, "highest_NQR_line_MHz": 5.07}, "Sb2": {"Vzz_1e21_V_per_m2": 1.97, "asymmetry": 0.32, "isotope": "121Sb", "quadrupole_coupling_size_MHz": 25.9, "highest_NQR_line_MHz": 7.62}, "As": {"Vzz_1e21_V_per_m2": 1.17, "asymmetry": 0.92, "Vzz_axis": "along a", "isotope": "75As", "quadrupole_coupling_size_MHz": 8.83, "highest_NQR_line_MHz": 5.0}, "S": {"Vzz_1e21_V_per_m2": 0.83, "asymmetry": 0.97, "isotope": "33S", "quadrupole_coupling_size_MHz": 1.39, "highest_NQR_line_MHz": 0.798}}}, "ground_state": {"method": "r²SCAN+rVV10", "program": "dft", "energy_above_hull_meV_per_atom": 27, "magnetic_order": "none"}, "notes_on_the_results": {"notes": ["By Löwdin's projections, As's p orbital along the axis of Vzz holds 1.32 electrons, and the two across it 1.32 each on average. These counts move charge from anions to cations, so they compare only between sites with like neighbours, and to about 0.03 electron. In our tests an imbalance of under 0.2 electron followed the gradient poorly.", "At La1, La2, Sb1, Sb2 and S, a coarser mesh of k-points may change the gradient by up to a quarter, or by 0.04 × 10²¹ V/m² where it is small.", "Where the asymmetry is near 1, Vzz's sign and axis say little."]}, "run_times": {"this_property": ["r²SCAN+rVV10 single point with electric field gradients, 2 runs (8 atoms): 21 s (686 k-points) and 39 s (1,764 k-points) on 16 vCPUs (AMD EPYC).", "r²SCAN+rVV10 single point (8 atoms, 378 k-points): 23 s on 16 vCPUs (AMD EPYC).", "Together these used 22 vCPU-minutes."]}}